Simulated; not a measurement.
{"formula": "Sc3ZnC", "space_group": "Imma", "property": "relaxed structure and formation energy", "method": {"name": "r²SCAN", "program": "dft", "known_error": "On alloys and other crystals with few anions or none in our tests, it missed measured formation enthalpies by 0.05 eV per atom and volumes by 1.5% on average. Its competing phases and elements may have used any of our builds. Put on one zero, their energies agreed within 0.13 meV per atom in nine of ten, but about one magnetic run in fifty ended in another state."}, "notes": ["A learned potential took the relaxation's first steps, and DFT finished it. No distortion of lower symmetry was looked for, except any that an order of spins or orbitals brings, so the crystal may be unstable against one.", "The hull is built from a list of measured and predicted phases of these elements, in the same method. Most of those were relaxed by a learned potential and then loosely by DFT, which in a few left the potential's cell as it was.", "In our tests the cohesive energies of 22 transition metals missed by 0.4 eV per atom on average, and a compound carries its elements' errors in proportion.", "The states at the Fermi level are averaged over about 0.1 eV.", "A label such as Sc1 counts that element's sites, in the structure's order.", "The formation energy is relative to hcp Sc (ferromagnetic in r²SCAN, unlike the real metal; the moments lower that metal by about 40 meV per Sc atom), hcp Zn and graphite.", "Our list of phases has no other structure of this formula, so none was compared."], "structure": {"cell": {"a": 6.383, "b": 8.871, "c": 6.32}, "sites": [["Sc", "4e", 0, 0.25, 0.0655], ["Sc", "8g", 0.25, 0.5327, 0.25], ["Zn", "4e", 0, 0.25, 0.5065], ["C", "4a", 0, 0, 0]], "relaxed_in": "r²SCAN", "before_relaxation": {"source": "a calculated one from the Open Quantum Materials Database", "space_group": "Imma", "cell": {"a": 6.404, "b": 8.893, "c": 6.335}, "sites": [["Sc", "4e", 0, 0.25, 0.0652], ["Sc", "8g", 0.25, 0.5326, 0.25], ["Zn", "4e", 0, 0.25, 0.5072], ["C", "4a", 0, 0, 0]]}}, "values": {"formation_energy_eV_per_atom": -0.528, "energy_above_hull_meV_per_atom": 0, "cohesive_energy_eV_per_atom": 4.76, "band_gap_eV": 0.0, "states_at_fermi_level_per_eV_per_atom": 0.85, "unenhanced_sommerfeld_coefficient_mJ_per_K2_per_mol_of_atoms": 1.99, "density_g_per_cm3": 3.94, "volume_Å3_per_atom": 17.89, "magnetic_order": "none", "dimensions_of_bonding": 3, "is_polar": false, "nearest_neighbours_Å": {"Sc–C": 2.26, "Sc–Zn": 2.79}, "neighbours": {"Sc1": "2 C at 2.26 Å (159° apart), 3 Zn (1 at 2.79 and 2 at 3.22 Å) and 8 Sc (4 at 3.19 and 4 at 3.20 Å)", "Sc2": "2 C at 2.26 Å (165° apart), 4 Zn (2 at 2.94 and 2 at 3.39 Å) and 8 Sc (4 at 3.19, 2 at 3.20 and 2 at 3.21 Å)", "Zn": "11 Sc at 2.79 to 3.39 Å", "C": "6 Sc at 2.26 Å [CSc₆ octahedron]"}, "lowest_mixture_of_other_formulas": [{"formula": "Sc2C", "space_group": "R-3m", "share_of_atoms": 0.6, "formation_energy_eV_per_atom": -0.579, "structure_is_by_analogy": true}, {"formula": "ScZn", "space_group": "Pm-3m", "share_of_atoms": 0.4, "formation_energy_eV_per_atom": -0.407, "structure_is_from": "the Materials Project"}], "energy_above_that_mixture_meV_per_atom": -17}, "notes_on_the_results": {"notes": ["The relaxed crystal is itself among the listed phases, one from OQMD.", "No lower state came from starting with parallel or opposed spins."]}, "run_times": {"relaxation_and_ground_state": ["The learned potential PET-MAD, first guess at the structure, which DFT may not use (10 atoms): 12 s on 4 vCPUs (Intel Xeon).", "r²SCAN single point, 14 runs: from 13 s to 82 s (both of those: 10 atoms, 192 k-points, spin-polarised, light settings) on 4 vCPUs, summing to 8.4 min.", "r²SCAN single point, 3 runs (10 atoms, 192 k-points, spin-polarised, light settings): 9 to 12 s each on 16 vCPUs, summing to 33 s.", "r²SCAN single point (10 atoms, 192 k-points, spin-polarised, light settings): 3 s on one H100 GPU.", "r²SCAN relaxation (10 atoms, 6×6×6 k-mesh, 5 steps): 14 s on 4 vCPUs (AMD EPYC 9R45).", "r²SCAN single point with band energies (10 atoms, 288 k-points, bands at 195 k-points): 1.8 min on 4 vCPUs (AMD EPYC 7571).", "Together these used 52 vCPU-minutes and 3 s of an H100."]}}